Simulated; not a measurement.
{"formula": "V4P3", "space_group": "Cmcm", "property": "vacancy", "of": {"defect": "P vacancy", "site": ["P", "4c", 0, 0.6961, 0.25], "charge": 0}, "method": {"name": "r²SCAN supercell, relaxed in a fixed cell", "program": "dft", "known_error": "In 25 pure metals the vacancy's energy was 0.3 eV from the measured one on average and up to 1.1 eV off; no alloy or metallic compound was checked, and of magnetic compounds only two oxides, whose O vacancies were 0.3 and 0.9 eV too high."}, "notes": ["It is in an antiferromagnetic supercell of 168 atoms that repeats every 9.7 Å.", "In the compound the chemical potential of P is at most its element's, and wherever it is lower, the vacancy costs less by as much.", "An element's sites are numbered in the order in which the structure lists them.", "The remaining notes are on the crystal's structure and ground state.", "r²SCAN can give a metal moments that are too large, or that the real one lacks, and can choose the wrong order."], "caution": "The crystal's structure or ground state is in some doubt; see the notes after the results.", "values": {"formation_energy_with_its_atom_put_in_its_element_eV": 2.93, "the_same_with_no_atom_moved_eV": 3.18, "element_as": "black P (space group Cmce; measured enthalpies usually start from red P or else from white P, which lies higher)", "change_of_net_moment_muB": 0.6}, "structure": {"cell": {"a": 3.24, "b": 13.178, "c": 17.332}, "sites": [["V", "4a", 0, 0, 0], ["V", "4c", 0, 0.0589, 0.25], ["V", "8f", 0, 0.2641, 0.1631], ["V", "8f", 0, 0.3359, 0.529], ["V", "8f", 0, 0.4647, 0.1196], ["P", "4c", 0, 0.4193, 0.25], ["P", "4c", 0, 0.6961, 0.25], ["P", "8f", 0, 0.0959, 0.1179], ["P", "8f", 0, 0.1594, 0.575]], "relaxed_in": "r²SCAN", "starting_structure": "a calculated one from the Materials Project"}, "ground_state": {"method": "r²SCAN", "program": "dft", "energy_above_hull_meV_per_atom": 0, "magnetic_order": "antiferromagnetic"}, "notes_on_the_results": {"notes": ["Of the sites that DFT relaxed, the cheapest is P2.", "Relaxing moves the nearest atoms: 6 V by 0.09 Å outwards on average.", "A learned potential (PET-OMat) gave DFT its first guesses, and found no other low minimum by pushing the atoms around this vacancy. Also relaxed: P4, 0.86 eV higher (its largest move is V's 0.09 Å); P3, 0.96 eV higher (its largest move is V's 0.14 Å). That comparison is only on the relaxation's coarser k-points. A further site was relaxed only with that potential, which puts P1 higher, though it can misrank them.", "The remaining notes are on the crystal's structure and ground state.", "Learned potentials relaxed some other structures of this formula and put them higher, and DFT didn't calculate them, so one may still be lower."]}, "run_times": {"this_property": ["Choice of a supercell: 2 s on 16 vCPUs (AMD EPYC).", "The learned potential PET-OMat, relaxations of a supercell with a vacancy (167 atoms, 4 defect positions): 1.7 min on 16 vCPUs (AMD EPYC).", "r²SCAN relaxation in a fixed cell, 4 runs (8 k-points, spin-polarised): from 5.1 min (168 atoms, 5 steps) to 7.5 min (167 atoms, 5 steps) on 16 vCPUs (AMD EPYC), summing to 26 min.", "r²SCAN single point, 5 runs (spin-polarised): from 30 s (56 atoms, 24 k-points) to 5.0 min (167 atoms, 8 k-points) on 16 vCPUs (AMD EPYC), summing to 16 min.", "r²SCAN single point (167 atoms, 72 k-points, spin-polarised): 12 min on 32 vCPUs (AMD EPYC).", "Together these used 18 vCPU-hours.", "Its runs, timed or not, include those on the perfect crystal, but not any shared ones behind its element's energy."]}}